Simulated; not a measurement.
{"formula": "Y(SH)2Cl", "space_group": "P2_1/m", "property": "one free layer's structure and bands, and the energy to peel it off the crystal", "method": {"name": "r²SCAN+rVV10, with HSE06 for the gap that is marked so", "program": "dft", "known_error": "In our tests its exfoliation energies lay within the wide scatter of measurements for three crystals and 35% under the one measurement for a fourth, the gaps of 11 monolayers were on average a fifth narrower than tunnelling spectra give on a substrate (which itself narrows them), and the ionisation energies of three dichalcogenides were within 0.15 eV of the usual values on a substrate, so that with the narrow gaps their affinities came out 0.4 to 0.6 eV too large, while wide-gap BN's ionisation energy was 1.5 eV too small. Those tests were all without HSE06."}, "notes": ["The layers touch through hydrogen atoms and may be held by hydrogen bonds, which hold none of the crystals in our tests.", "The layer's values leave out spin–orbit coupling.", "The shortest contact between the crystal's layers is H–Cl.", "The layer was relaxed with about 14 Å of vacuum between its images, keeping its symmetry, and wasn't tested for distortions or unstable vibrations. Its cell is converged to about 0.3% by its stress, with any steps made between relaxations in fixed cells.", "The space group and the ground state are the bulk crystal's, as are the sizes of the errors in the later notes, though their warnings about the method hold for the layer too.", "The remaining notes are on the crystal's structure and ground state.", "The gap in r²SCAN+rVV10 is typically 20 to 30% too narrow, by our tests."], "caution": "Some of these results are doubtful; see the notes after them.", "values": {"exfoliation_energy_meV_per_Å2": 19.5, "exfoliation_energy_meV_per_atom": 50, "layer_band_gap_eV": 2.9, "layer_gap_is_direct": true, "layer_valence_top_at": "Γ", "layer_conduction_bottom_at": "Γ", "layer_band_gap_hse06_eV": 3.55, "layer_ionisation_energy_eV": 5.99, "layer_electron_affinity_eV": 3.1, "layer_magnetic_order": "none", "layer_thickness_between_outermost_nuclei_Å": 5.47, "layer_strain_when_freed_percent": {"least": -0.3, "greatest": 1.3}, "layer_spacing_in_the_crystal_Å": 7.16, "shortest_contact_between_layers_Å": 2.69}, "structure": {"free_layer": {"layer_group_in_its_standard_setting": "p2_1/m11", "cell": {"a": 3.86, "b": 8.028, "gamma": 90.0}, "columns": ["element", "x", "y", "height_Å"], "atoms": [["Y", 0.75, 0.2445, -0.965], ["Y", 0.25, 0.7555, 0.965], ["H", 0.25, 0.5478, -2.533], ["H", 0.75, 0.7893, -1.934], ["H", 0.25, 0.2107, 1.934], ["H", 0.75, 0.4522, 2.533], ["S", 0.25, 0.5068, -1.229], ["S", 0.75, 0.8783, -0.801], ["S", 0.25, 0.1217, 0.801], ["S", 0.75, 0.4932, 1.229], ["Cl", 0.25, 0.1508, -2.736], ["Cl", 0.75, 0.8491, 2.736]], "relaxed_in": "r²SCAN+rVV10"}, "bulk_crystal": {"cell": {"a": 7.347, "b": 3.87, "c": 7.928, "beta": 102.98}, "sites": [["Y", "2e", 0.1304, 0.25, 0.2734], ["H", "2e", 0.2758, 0.25, 0.8475], ["H", "2e", 0.6486, 0.25, 0.3737], ["S", "2e", 0.1151, 0.25, 0.902], ["S", "2e", 0.8294, 0.25, 0.4577], ["Cl", "2e", 0.6138, 0.25, 0.7694]], "relaxed_in": "r²SCAN+rVV10", "starting_structure": "a calculated one, made by putting other elements into a structure from the Materials Project or the Crystallography Open Database and relaxing it with the learned potential PET-OMat"}}, "ground_state": {"method": "r²SCAN+rVV10", "program": "dft", "energy_above_hull_meV_per_atom": 10, "magnetic_order": "none"}, "notes_on_the_results": {"notes": ["Where the edges lie is less sure than the gap, since other valleys may come close.", "In HSE06, by the DFT code, at the same positions and without spin–orbit coupling, the layer's gap is 3.55 eV, direct or nearly so. The crystal's gap in HSE06 is 3.26 eV."]}, "run_times": {"this_property": ["r²SCAN+rVV10 single point, 10 runs (12 atoms): from 5 s (72 k-points) to 19 s (18 k-points, cell with vacuum) on 4 vCPUs, summing to 1.7 min.", "r²SCAN+rVV10 relaxation in a fixed cell, 6 runs (12 atoms): from 7 s (72 k-points, 6 steps) to 18 s (18 k-points, cell with vacuum, 6 steps) on 16 vCPUs (Intel Xeon), summing to 75 s.", "r²SCAN+rVV10 single point with band energies (12 atoms, 18 k-points, bands at 66 k-points, cell with vacuum): 14 s on 16 vCPUs (AMD EPYC).", "r²SCAN+rVV10 single point with band energies (12 atoms, 18 k-points, bands at 10 k-points, cell with vacuum): 26 s on 4 vCPUs (Intel Xeon).", "HSE06 single point with band energies (12 atoms, 18 k-points, bands at 1 k-point): 30 s on 32 vCPUs (Intel Xeon).", "HSE06 single point (12 atoms, 48 k-points): 13 s on 16 vCPUs (Intel Xeon).", "Together these used 52 vCPU-minutes."]}}